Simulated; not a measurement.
{"what": "The least recoil energy that knocks OH off a surface, as in sputtering and in the ion step of plasma atomic layer etching", "surface": "amorphous SiO₂ with 1.4 free OH per nm²", "kick": "It's given to the group OH, led by its O, along the outward normal. All its atoms get the same velocity, whereas a real collision usually hits one. Of a recoil of the O alone, only 94% would be the motion of the group as a whole, so its threshold could be quite different.", "series": "Other records change the material, its ending, the modifier, its coverage, the kicked atoms or the angle.", "method": "Born–Oppenheimer molecular dynamics in plane-wave PAW DFT, with r²SCAN in VASP, a cutoff of 400 eV and no dipole correction. It has Γ alone, Gaussian smearing of 0.08 eV, whose free energy it follows, and the PAW files H, O and Si.", "search": "The kicked atoms are given one common velocity, and the rest start still, at 0 K. Velocity Verlet moves them on VASP's forces, with no thermostat and a time step that keeps each move under about 0.1 Å. As bonds stretch, the electrons are solved again from spin-polarised starts, and a lower state is taken. A trial near the threshold then goes back to about where that state became the lower. The energy that it still gains is added to the outward motion of the kicked atoms and their ligands. A trial ends once the leading atom has turned back, or has come clear, with whatever it carries, by 2.5 Å more than the covalent radii's sum and at least 4 Å, or by 0.8 Å less once it's over the whole slab and pulled by under 0.2 eV/Å. One that does neither in 1.6 ps or 700 steps, or that nears the slab's next image, counts as not leaving. One that is clear counts as leaving if it has energy to spare. That is its kinetic energy along the normal, less the binding that remains and the numerical drift of the total energy, of which a hot molecule, or one with atoms that weren't kicked, is charged only its rise's share. The binding comes from the slab and the fragment calculated apart, each neutral and as it stands. Kicks are tried until one that takes it off and one that doesn't lie within 6%. That assumes that a stronger kick never does less, which can fail where the atom runs into others or can take them with it. Where that seemed likely, a weaker kick was tried too.", "limits": "This is one site and one direction, and counts only the first flight. What leaves is taken to be neutral, and the electrons stay in their lowest state that was found. Their total spin is free to change, which a real flight may be too quick for, and would then cost more. There are no vibrations, which would spread the threshold, and no spin–orbit coupling, which would lower it for a heavy open-shell atom. It isn't the ion energy at which sputtering begins, since an ion passes on only part of its energy, and that has to be turned outwards.", "check_against_measurements": "Three thresholds in r²SCAN were checked against electron-beam damage. A threshold's largest part is the energy to free an atom, which was checked by 24 elements' cohesive energies, without zero-point or spin–orbit terms. In r²SCAN those are a mean of 0.36 eV (6%) off, and the differences between elements 0.51 eV (25%), of which 94% have the right sign. The three thresholds meet the marks that were set beforehand, and those differences miss theirs, of 20%. Neither check has a surface of this sort, so it's unchecked.", "slab": "H₈O₅₈Si₂₉, over 145 Å². The slab was cut from a glass that the learned potential PET-MAD-S 1.6 quenched from the melt, and that r²SCAN+rVV10 relaxed to zero stress. Its lower part is held, and the cut bonds there are capped with H or OH. That potential chose which silanols to condense, and annealed the top, and r²SCAN+rVV10 then chose among several forms. This is one patch of 1.5 nm² of one glass, whose sites differ from each other and from other patches'. It has strained small rings, and hollows about 5 Å deep. Its two silanols are a vicinal pair, with no hydrogen bond. One top Si is strongly flattened, and may be unusually reactive. A search found a rearranged form of the unmodified surface that r²SCAN+rVV10 puts 2.41 eV a cell lower, which wasn't used. Its lattice is r²SCAN+rVV10's, from our DFT code. Its free atoms were relaxed in r²SCAN in VASP, to a largest force of 0.04 eV/Å.", "threshold_in_r²SCAN": {"eV": 7.83, "between_eV": [7.623, 8.042], "found": "as the middle of those two kicks, to within 2.7%", "the_O_leaves_just_above_it_as": "OH", "ratio_to_the_frozen_removal_energy": 1.34, "note": "After a kick of 7.623 eV, OH turns back, with any bonds to the slab stretched far or broken. It then still has 0.5 eV of sideways motion, and wasn't followed further, so it might bounce off, and a kick under this threshold remove it in the end."}, "the_kicked_atoms": {"about": "In r²SCAN, before the kick. Bonds are judged by distance, up to 1.25 times the covalent radii's sum, but none is counted between a compound's cations, and only one for an H on a non-metal. Bader's charges scatter by about 0.1 e between like atoms.", "kicked_mass_Da": 17.0, "depth_of_the_O_under_the_highest_atom_Å": 0.11, "bonds_to_the_rest_Å": {"O–Si": [1.62]}, "bonds_within_the_group_Å": {"O–H": [0.96]}, "Bader_charges_e": {"the_kicked_O": -1.44, "the_whole_group": -0.79, "mean_of_the_atoms_that_hold_it": {"Si": 3.21}}, "the_slab's_gap_on_these_k_points_eV": 5.82}, "frozen_removal_energy": {"about": "The energy to take the kicked atoms far away with every atom frozen, theirs and the slab's, as single points on the r²SCAN structure. The slab and the free atoms are each neutral, and each the lowest that a few starting spins led to. The other methods start from r²SCAN's electronic states, and only rVV10 has long-range dispersion. Nothing relaxes, so it's more than a desorption energy.", "eV": {"r²SCAN": 5.85, "r²SCAN+rVV10": 5.91, "PBEsol": 6.15, "RPBE": 5.48, "HSE06": 5.81}, "the_methods": "agree that it costs energy", "spread_eV": 0.67, "spread_%_of_r²SCAN's": 11.5, "moments_in_r²SCAN_μB": {"free OH": 1, "the slab that is left": 1.0}}, "trials_in_r²SCAN": [{"kick_eV": 7.623, "outcome": "the O turned back, while still moving fast sideways", "after_fs": 78, "steps_calculated": 66, "highest_rise_of_the_group's_centre_Å": 2.51, "gained_by_changes_of_spin_state_eV": 0.02, "drift_of_the_total_energy_%_of_the_kick": 1.1}, {"kick_eV": 8.042, "outcome": "OH leaves", "after_fs": 89, "steps_calculated": 82, "highest_rise_of_the_group's_centre_Å": 3.42, "kinetic_energy_along_the_normal_eV": 0.19, "binding_that_remains_eV": 0.12, "spare_eV": 0.02, "gained_by_changes_of_spin_state_eV": 0.03, "drift_of_the_total_energy_%_of_the_kick": 1.3}, {"kick_eV": 8.484, "outcome": "OH leaves", "after_fs": 69, "steps_calculated": 51, "highest_rise_of_the_group's_centre_Å": 3.56, "kinetic_energy_along_the_normal_eV": 0.93, "binding_that_remains_eV": 0.11, "spare_eV": 0.74, "gained_by_changes_of_spin_state_eV": 0.01, "drift_of_the_total_energy_%_of_the_kick": 1.2}], "the_slowest_flight_that_left": {"about": "In r²SCAN, after the kick of 8.042 eV. The rise, the kinetic energy and the pull are along the normal, for the centre of mass of the kicked atoms with any ligands that hung on them, less any that have broken away. Their moment is that within the PAW spheres, which hold only part of it.", "columns": ["fs", "rise_Å", "kinetic_energy_eV", "the_cell's_potential_energy_eV", "pull_back_eV_per_Å", "moment_μB"], "rows": [[5.78, 0.54, 6.77, 1.22, 3.86, 0.0], [12.34, 1.06, 4.64, 2.95, 3.97, 0.0], [20.22, 1.57, 2.78, 4.36, 3.36, 0.0], [29.21, 2.0, 1.57, 5.26, 2.15, 0.46], [44.21, 2.52, 0.74, 5.85, 1.14, 0.61], [65.21, 3.02, 0.34, 6.55, 0.56, 0.65]], "hardest_pull_eV_per_Å": 4.13, "at_a_rise_of_Å": 0.89, "as_OH_comes_clear": {"angle_from_the_normal_deg": 61, "kinetic_energy_of_its_sideways_motion_eV": 0.61, "kinetic_energy_of_its_rotation_and_vibration_eV": 0.01, "kinetic_energy_of_the_slab_eV": 0.52, "largest_move_of_an_atom_of_the_slab_Å": 1.04}}, "tests_of_the_method": {"The frozen removal energy in r²SCAN on a shifted 2×2 mesh": {"eV": 5.85, "difference_eV": 0.0, "difference_%": 0.0}}, "structure": {"about": "In Å, with atoms counted from 0.", "cell": [[12.048, 0.0, 0.0], [-0.184, 12.041, 0.0], [0.0, 0.0, 24.0]], "symbols": ["O", "Si", "Si", "Si", "O", "Si", "O", "O", "O", "O", "O", "O", "O", "O", "O", "O", "Si", "Si", "Si", "Si", "Si", "Si", "O", "Si", "O", "O", "O", "O", "O", "O", "O", "O", "O", "Si", "O", "O", "Si", "O", "O", "O", "Si", "O", "Si", "O", "Si", "Si", "Si", "Si", "O", "O", "O", "Si", "O", "O", "O", "O", "Si", "O", "O", "O", "O", "Si", "O", "O", "O", "O", "Si", "O", "Si", "O", "Si", "Si", "O", "Si", "Si", "O", "O", "O", "Si", "O", "H", "H", "O", "O", "H", "H", "H", "H", "O", "O", "O", "H", "O", "O", "H"], "positions": [[8.161, 3.645, 3.092], [6.606, 3.958, 3.436], [6.571, 8.685, 3.449], [0.771, 0.764, 3.654], [7.192, 10.182, 3.744], [9.444, 3.98, 4.027], [5.076, 8.57, 4.086], [7.549, 7.546, 4.092], [5.941, 2.668, 4.148], [2.237, 0.405, 4.21], [6.488, 5.182, 4.481], [9.145, 0.083, 4.704], [11.695, 0.874, 4.784], [9.067, 5.368, 4.81], [3.884, 10.753, 4.875], [9.703, 2.679, 4.951], [7.654, 6.183, 4.968], [7.948, 10.878, 5.0], [10.2, 1.178, 5.301], [4.285, 9.267, 5.312], [2.981, 4.301, 5.353], [3.326, 0.06, 5.346], [8.806, 9.659, 5.647], [5.341, 2.506, 5.635], [4.478, 1.148, 5.645], [3.06, 5.893, 5.522], [2.968, 8.441, 5.835], [4.342, 3.707, 6.0], [1.757, 3.649, 6.219], [6.863, 11.426, 6.101], [7.392, 6.408, 6.554], [5.329, 9.28, 6.562], [2.308, 11.819, 6.685], [2.854, 7.044, 6.61], [6.588, 2.622, 6.659], [10.45, 1.071, 6.872], [9.116, 9.522, 7.279], [4.089, 7.128, 7.671], [10.532, 10.149, 7.746], [11.816, 3.142, 7.883], [1.375, 3.319, 7.774], [9.009, 7.994, 7.792], [7.067, 11.617, 7.687], [9.166, 3.236, 7.557], [5.045, 8.425, 7.962], [7.733, 7.007, 8.02], [10.457, 2.289, 7.931], [7.727, 2.515, 7.776], [1.404, 6.793, 7.298], [8.104, 0.935, 7.893], [7.963, 10.34, 8.087], [2.034, 0.289, 8.167], [2.101, 1.929, 8.23], [0.317, 11.904, 8.504], [6.448, 7.872, 8.533], [1.773, 4.62, 8.701], [11.339, 10.755, 9.027], [5.798, 11.903, 8.666], [4.309, 9.39, 9.022], [8.058, 5.908, 9.166], [2.822, 11.631, 9.267], [1.202, 6.161, 8.787], [7.209, 2.984, 9.207], [0.224, 9.561, 9.601], [10.215, 1.587, 9.348], [10.255, 11.327, 10.155], [3.605, 10.432, 10.044], [11.74, 6.1, 9.388], [6.26, 0.069, 10.301], [9.785, 6.133, 11.136], [9.326, 0.519, 10.241], [8.237, 5.697, 10.788], [2.472, 9.554, 10.896], [7.519, 2.656, 10.77], [1.196, 8.574, 10.453], [4.85, 11.165, 10.889], [6.248, 1.572, 10.998], [8.811, 1.755, 11.247], [11.397, 6.34, 10.986], [0.082, 7.775, 11.399], [5.891, 4.253, 2.189], [6.495, 8.504, 2.0], [0.771, 2.226, 2.933], [0.269, 11.59, 2.618], [10.634, 4.226, 3.212], [2.94, 4.14, 3.884], [1.397, 2.37, 2.221], [11.44, 11.547, 2.236], [1.932, 7.304, 9.713], [7.694, 11.702, 10.358], [7.216, 6.64, 11.615], [7.21, 7.588, 11.452], [7.819, 4.178, 11.303], [0.095, 5.248, 11.926], [11.74, 4.381, 12.035]], "held_atoms": [0, 1, 2, 3, 4, 5, 6, 7, 8, 9, 10, 11, 12, 13, 14, 15, 16, 17, 18, 19, 21, 22, 26, 29, 31, 32, 80, 81, 82, 83, 84, 85, 86, 87], "kicked_atoms": [93, 94], "direction_of_the_kick": [0, 0, 1], "moves_of_over_0.2_Å_by_the_end_of_the_trial_at_8.042_eV": {"O 25": [-0.19, 0.0, 0.14], "O 48": [-0.05, -0.1, 0.28], "O 55": [0.17, -0.13, 0.03], "O 59": [0.22, 0.08, 0.12], "Si 61": [0.16, -0.16, 0.33], "O 63": [-0.13, -0.1, 0.17], "O 67": [0.47, -0.42, 0.83], "O 69": [0.12, -0.08, 0.25], "Si 78": [0.13, 0.03, 0.57], "O 79": [0.14, 0.09, 0.3], "O 93": [-1.13, 1.74, 3.43], "H 94": [-1.27, 1.8, 3.33]}}, "run_times": ["r²SCAN relaxation in VASP (95 atoms): 670 s on 16 vCPUs (AMD EPYC).", "single point in VASP (r²SCAN), 6 runs (93 to 95 atoms): 152 to 505 s each on 16 vCPUs (AMD EPYC, Intel Xeon).", "single points of a free atom or molecule in VASP, in several spin states (r²SCAN), 3 runs (2 atoms): 50 to 54 s each on 16 vCPUs (AMD EPYC).", "a leg of a r²SCAN trajectory in VASP, 6 runs (95 atoms): 2,497 to 4,609 s each on 16 vCPUs (Intel Xeon).", "single points in VASP (r²SCAN, r²SCAN+rVV10, PBEsol, RPBE), 2 runs (93 to 95 atoms): 198 to 334 s each on 16 vCPUs (AMD EPYC).", "single points of a free atom or molecule in VASP, in several spin states (r²SCAN, r²SCAN+rVV10, PBEsol, RPBE) (2 atoms): 83 s on 16 vCPUs (AMD EPYC).", "r²SCAN single point in VASP, with Bader's charges by critic2 (95 atoms): 129 s on 16 vCPUs (AMD EPYC).", "single points in VASP (r²SCAN, HSE06), 2 runs (93 to 95 atoms): 364 to 1,015 s each on 16 vCPUs (AMD EPYC).", "single points of a free atom or molecule in VASP, in several spin states (r²SCAN, HSE06) (2 atoms): 65 s on 16 vCPUs (AMD EPYC)."]}